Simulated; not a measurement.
{"formula": "YRu2SiP", "space_group": "I4mm", "property": "optical response and colour of a metal", "method": {"name": "r²SCAN", "program": "dft", "known_error": "In our tests on 21 metals, its reflectance near 633 nm missed the measured one by 4 percentage points in the median, but by 19 to 28 in copper, TiN and AuAl₂, and in an earlier test by 38 in VN."}, "notes": ["The spectrum is that of independent particles, without local fields or spin–orbit coupling. The free electrons' damping isn't calculated, but taken as 0.1 eV. The transitions between bands are smeared by 0.1 eV, and their lifetimes, which would smooth peaks and dips, are left out.", "A reflectance is a flat surface's at normal incidence, and the colour is that of its mirror reflection in daylight. They and ε are means over polarisations. The film is free-standing and has that mean ε, and the sunlight is AM1.5G. The sphere is far smaller than the wavelength, and a value for a range is a mean over photon energy.", "The lowest plasmon is taken as the first energy at which ε₁ rises through zero with an ε₂ under 2, or under 5 if that zero is sharp. The strongest peak of energy loss can lie far higher. Over 8 eV ε₁ often grazes zero, so the plasmon can be many eV wide, and another zero could have counted. Its energy hasn't been tested against measurement."], "values": {"unscreened_plasma_energy_of_free_electrons_eV": 4.79, "least_unscreened_plasma_energy_over_polarisations_eV": 4.14, "polarisation_of_plasmon_and_onset": "along c", "lowest_plasmon_eV": 18.99, "interband_onset_eV": null, "reflectance_percent": {"450 nm": 38, "550 nm": 44, "633 nm": 44, "650 nm": 45}, "permittivity_at_633_nm": {"ε1": 5.6, "ε2": 12}, "interband_ε2": {"0.5 eV": 19, "0.75 eV": 25, "1 eV": 27, "1.25 eV": 12, "1.5 eV": 9.2, "2 eV": 12, "3 eV": 10, "5 eV": 9.2}, "colour_CIELAB": {"L*": 72, "a*": -1, "b*": 6, "C*": 6}, "sunlight_absorbed_by_an_opaque_piece_percent": 49, "daylight_through_a_10_nm_film_percent": 31, "width_of_hyperbolic_range_eV": 0.0, "absorption_of_a_small_sphere_in_water_um2_per_um3": {"400 to 700 nm": 17, "700 to 1350 nm": 7.3}, "mean_interband_ε2_from_800_to_2500_nm": 19}, "structure": {"cell": {"a": 4.095, "c": 9.533}, "sites": [["Y", "2a", 0, 0, 0], ["Ru", "4b", 0, 0.5, 0.246], ["Si", "2a", 0, 0, 0.3712], ["P", "2a", 0, 0, 0.6289]], "relaxed_in": "r²SCAN", "starting_structure": "a calculated one from the Open Quantum Materials Database"}, "ground_state": {"method": "r²SCAN", "program": "dft", "energy_above_hull_meV_per_atom": 0, "magnetic_order": "none"}, "notes_on_the_results": {"notes": ["The DFT code found the electrons' ground state again for the spectrum, with its own PAW datasets, at the structure that an earlier build had relaxed. The spectrum's ε₁ includes, at each photon energy, the part from the empty bands above those that are summed, and from the atoms' cores where their datasets allow that.", "The free electrons' plasma energy is 4.79 eV (4.1 across c and 5.9 along c). The plasmon is given for light polarised along c, where the crystal conducts best. That polarisation's ε₁ first rises through zero at 2.34 eV, but with an ε₂ of 5.5 that is too damped to count as a plasmon. The lowest zero that is sharp, or has little loss, is the plasmon at 18.99 eV.", "Up to 8 eV, the mean ε₂ of the transitions between bands has local peaks of 29 at 0.9 eV, 14 at 2.3 eV and 12 at 4.4 eV. For light polarised along c, the ε₂ of the transitions between bands is already over 1 at 0.3 eV, the lowest energy that is looked at, so no onset is given. A clear window, in which it stays under 1 just above the plasmon, is looked for only where the plasmon lies under 5 eV.", "At 633 nm, by axis, ε is 9.8 + 15i across c and −2.6 + 7.4i along c. Depending on the polarisation, it reflects 43% across c and 47% along c, a contrast of 3 points by the unrounded values.", "The absorption of a small sphere of it in water has no strong, clear peak between 0.5 and 5 eV, but rises to 39 μm² per μm³ by 5 eV. The sphere's plasmon needs ε₁ near −3.5 and a small ε₂.", "From 1.27 eV to 2.34 eV, ε₁ is negative for one polarisation and positive for another, and that is the widest of several such stretches. But to count as hyperbolic it has to be larger in size than ε₂ in both, and no such range is 0.05 eV wide. Within that stretch it comes nearest at 1.60 eV, where ε is 9.9 + 13i across c and −8.0 + 7.3i along c.", "ε₁ only grazes zero at the plasmon of 18.99 eV, so a small change in ε₁ would remove that crossing. At energies just above the plasmon it stays under 0.03, and it turns negative again at 19.17 eV. Its widest positive stretch after that is from 20.31 eV to the spectrum's end, at 24.00 eV."]}, "run_times": {"this_property": ["r²SCAN single point with independent-particle optics (5 atoms, 864 k-points, 41 empty bands, k·p interpolation between the k-points): 71 s on 16 vCPUs (Intel Xeon)."]}}